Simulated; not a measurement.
{"formula": "CuPdF4", "space_group": "P2_1/c", "property": "phonon spectrum", "method": {"name": "harmonic phonons by finite displacements in r²SCAN+rVV10", "program": "The DFT code for the forces and phonopy 4.13 for the interpolation, with our own scripts for the force constants and sums", "known_error": "In our tests of r²SCAN on magnetic insulators, mostly with a U, the highest optical frequency at Γ, without any longitudinal shift, was typically 1% from the measured one and at worst 35% (17 crystals), and the entropy, which lacks the spins' part, up to 22% too low (4)."}, "notes": ["The force constants are from frozen waves at 8 distinct wavevectors, on a superlattice that is at least 8 Å across.", "The LO–TO splitting is from Born charges and ε∞ found by perturbation theory with PBEsol+U, on the crystal as relaxed in PBEsol+U, with a U of 7 eV on Cu, so the longitudinal modes and the highest frequency are less sure than the rest.", "The optical frequencies at Γ are without the shift of the longitudinal modes.", "The sums over the modes are given whether or not the crystal survives to each temperature, and leave out anharmonicity, thermal expansion and the spins' part.", "An instability between the calculated wavevectors could be missed, as could a weak one to a uniform strain.", "The Debye temperature is that of a Debye spectrum with the same mean frequency, and can lie far from the usual one, which rests on the sound waves.", "The dispersion's lines are in the reciprocal axes of the conventional cell, and run from Γ up to the wave that doubles the primitive cell. A point with * is interpolated, which is least sure for the lowest branches, and can make a real mode imaginary. At ζ = 0 the longitudinal modes have their shift for that direction. On a superlattice under 10 Å across, a low mode with * can be off by half or more, as one was in our test of HfVGe.", "Wavevectors q are in the reciprocal axes of the conventional cell.", "The remaining notes are on the crystal's structure and ground state.", "Without a U, the gap in r²SCAN+rVV10 of a compound with moments on an open d shell can be several times too narrow.", "r²SCAN+rVV10 can choose the wrong magnetic order, or give one to a crystal that really has none."], "caution": "Some of these results are doubtful; see the notes after them.", "structure": {"cell": {"a": 5.298, "b": 4.357, "c": 6.823, "beta": 105.29}, "sites": [["Cu", "2a", 0, 0, 0], ["Pd", "2d", 0.5, 0, 0.5], ["F", "4e", 0.1438, 0.1762, 0.3725], ["F", "4e", 0.3378, 0.6555, 0.608]], "relaxed_in": "r²SCAN+rVV10", "starting_structure": "a calculated one from the Open Quantum Materials Database"}, "values": {"has_imaginary_modes": false, "highest_frequency_cm-1": 592, "optical_frequencies_at_gamma_cm-1": [43, 57, 92, 100, 118, 122, 135, 179, 180, 183, 193, 198, 209, 227, 231, 233, 244, 294, 300, 309, 313, 393, 397, 406, 416, 433, 453, 494, 497, 523, 535, 562, 564], "highest_longitudinal_frequency_at_gamma_cm-1": 592, "frequencies_at_zone_boundary_cm-1": {"q = (0, 0, 1/2)": [31, 31, 39, 39, 71, 71, 112, 112, 129, 129, 181, 181, 188, 188, 203, 203, 230, 230, 238, 238, 298, 298, 315, 315, 396, 396, 412, 412, 447, 447, 495, 495, 530, 530, 563, 563], "q = (1/2, 0, 0)": [53, 69, 71, 94, 97, 104, 110, 116, 144, 148, 148, 148, 163, 164, 180, 193, 212, 218, 228, 237, 334, 336, 348, 363, 363, 366, 381, 382, 464, 471, 481, 490, 553, 557, 558, 568], "q = (1/2, 0, 1/2)": [63, 63, 83, 83, 99, 99, 109, 109, 144, 144, 152, 152, 166, 166, 186, 186, 215, 215, 234, 234, 336, 336, 352, 352, 363, 363, 388, 388, 468, 468, 480, 480, 553, 553, 567, 567], "q = (0, 1/2, 0)": [65, 65, 74, 74, 89, 89, 109, 109, 114, 114, 139, 139, 187, 187, 197, 197, 222, 222, 235, 235, 330, 330, 349, 349, 376, 376, 392, 392, 465, 465, 471, 471, 554, 554, 566, 566], "q = (0, 1/2, 1/2)": [66, 66, 69, 69, 93, 93, 102, 102, 116, 116, 142, 142, 187, 187, 197, 197, 220, 220, 236, 236, 332, 332, 349, 349, 382, 382, 382, 382, 468, 468, 471, 471, 555, 555, 562, 562], "q = (1/2, 1/2, 1/2)": [82, 82, 88, 88, 105, 105, 110, 110, 119, 119, 139, 139, 167, 167, 179, 179, 246, 246, 257, 257, 281, 281, 306, 306, 408, 408, 445, 445, 450, 450, 497, 497, 523, 523, 564, 564], "q = (1/2, 1/2, 0)": [82, 82, 93, 93, 101, 101, 110, 110, 123, 123, 140, 140, 166, 166, 178, 178, 245, 245, 250, 250, 288, 288, 310, 310, 405, 405, 436, 436, 459, 459, 497, 497, 523, 523, 564, 564]}, "dispersion_cm-1": {"(ζ, 0, 0)": {"ζ = 0": [0, 0, 0, 43, 57, 92, 100, 118, 122, 135, 180, 180, 183, 193, 198, 211, 227, 232, 233, 247, 294, 300, 309, 313, 393, 397, 406, 416, 433, 453, 494, 523, 523, 535, 562, 587], "ζ = 1/4*": [27, 50, 67, 77, 79, 87, 106, 118, 119, 130, 153, 165, 186, 199, 199, 208, 217, 218, 231, 233, 308, 318, 327, 331, 371, 392, 400, 409, 450, 450, 488, 513, 538, 543, 560, 581], "ζ = 1/2": [53, 69, 71, 94, 97, 104, 110, 116, 144, 148, 148, 148, 163, 164, 180, 193, 212, 218, 228, 237, 334, 336, 348, 363, 363, 366, 381, 382, 464, 471, 481, 490, 553, 557, 558, 568]}, "(0, ζ, 0)": {"ζ = 0": [0, 0, 0, 43, 57, 95, 100, 118, 122, 136, 179, 180, 184, 193, 199, 209, 227, 231, 235, 244, 294, 300, 309, 313, 393, 397, 411, 416, 433, 454, 497, 506, 523, 535, 564, 591], "ζ = 1/4*": [33, 56, 58, 61, 64, 90, 101, 111, 123, 130, 151, 165, 184, 187, 207, 218, 218, 223, 228, 237, 312, 313, 332, 339, 365, 379, 413, 434, 436, 443, 488, 494, 537, 545, 562, 584], "ζ = 1/2": [65, 65, 74, 74, 89, 89, 109, 109, 114, 114, 139, 139, 187, 187, 197, 197, 222, 222, 235, 235, 330, 330, 349, 349, 376, 376, 392, 392, 465, 465, 471, 471, 554, 554, 566, 566]}, "(0, 0, ζ)": {"ζ = 0": [0, 0, 0, 43, 57, 92, 100, 118, 130, 135, 180, 182, 183, 193, 198, 209, 227, 233, 233, 244, 294, 300, 309, 313, 397, 400, 406, 416, 439, 453, 494, 497, 523, 535, 562, 565], "ζ = 1/4*": [17, 21, 40, 40, 52, 87, 104, 116, 129, 133, 180, 183, 185, 191, 200, 208, 228, 232, 235, 242, 296, 300, 311, 314, 396, 399, 408, 415, 442, 451, 495, 496, 525, 533, 563, 564], "ζ = 1/2": [31, 31, 39, 39, 71, 71, 112, 112, 129, 129, 181, 181, 188, 188, 203, 203, 230, 230, 238, 238, 298, 298, 315, 315, 396, 396, 412, 412, 447, 447, 495, 495, 530, 530, 563, 563]}}, "density_of_states": {"bin_width_cm-1": 40, "percent_of_modes": [1, 9, 12, 11, 9, 11, 2, 6, 6, 5, 6, 6, 5, 6, 5]}, "mean_frequency_cm-1": 274, "mean_frequency_by_element_cm-1": {"Cu": 205, "Pd": 188, "F": 313}, "debye_temperature_of_the_mean_frequency_K": 526, "widest_gap_cm-1": 24, "branch_groups": [{"branches": 20, "range_cm-1": [0, 257], "kinetic_energy_percent": {"F": 53, "Pd": 24, "Cu": 22}}, {"branches": 16, "range_cm-1": [281, 592], "kinetic_energy_percent": {"F": 83}}], "zero_point_energy_meV_per_atom": 51.0, "vibrational_free_energy_meV_per_atom": {"50 K": 51, "100 K": 48, "200 K": 34, "298 K": 12, "600 K": -96, "1000 K": -295}, "vibrational_entropy_J_per_K_mol_atoms": {"50 K": 2.7, "100 K": 8.0, "200 K": 17.9, "298 K": 25.7, "600 K": 41.5, "1000 K": 53.9}, "isochoric_heat_capacity_J_per_K_mol_atoms": {"50 K": 5.0, "100 K": 10.8, "200 K": 17.8, "298 K": 21.0, "600 K": 23.8, "1000 K": 24.5}, "isochoric_specific_heat_at_298_K_J_per_g_K": 0.511, "mean_on_site_force_constant_N_per_m": {"Cu": 238, "Pd": 356, "F": 137}, "rms_displacement_along_one_axis_at_298_K_Å": {"Cu": 0.113, "Pd": 0.099, "F": 0.131}, "rms_displacement_along_one_axis_at_0_K_Å": {"Cu": 0.046, "Pd": 0.038, "F": 0.065}, "rms_displacement_by_axis_at_298_K_Å": {"Cu": {"a": 0.088, "b": 0.108, "c": 0.136}, "Pd": {"a": 0.085, "b": 0.1, "c": 0.109}, "F": {"a": 0.111, "b": 0.133, "c": 0.15}}}, "ground_state": {"method": "r²SCAN+rVV10", "program": "dft", "energy_above_hull_meV_per_atom": 67, "magnetic_order": "ferromagnetic"}, "notes_on_the_results": {"notes": ["The zone's boundary is listed only where a wave doubles the cell. The softest mode there has 45% of its kinetic energy on Pd, 30% on F and 25% on Cu, and moves the atoms mostly along a.", "The displacements are rough, since they rest on long waves that slide layers, chains or molecules past one another.", "The forces are those of its calculated ferromagnetic order at 0 K."]}, "run_times": {"this_property": ["r²SCAN+rVV10 single point, 91 runs (spin-polarised): from 28 s (12 atoms, 384 k-points) to 3.5 min (24 atoms, 192 k-points) on 16 vCPUs, summing to 2.6 h.", "PBEsol+U single point, 4 runs (12 atoms, spin-polarised): from 7 s (36 k-points, light settings) to 12 s (60 k-points) on 4 vCPUs (AMD EPYC), summing to 35 s.", "PBEsol+U single point (12 atoms, 288 k-points, spin-polarised): 12 s on 16 vCPUs (AMD EPYC).", "PBEsol+U search for the lowest filling of the orbitals, 2 runs (12 atoms, 18 k-points, spin-polarised, light settings): 6 to 18 s each on 4 vCPUs (AMD EPYC).", "PBEsol+U relaxation, 2 runs (12 atoms, spin-polarised): 16 s (120 k-points, 8 steps) and 16 s (240 k-points, 2 steps) on 16 vCPUs (AMD EPYC).", "PBEsol+U single point with band energies, 2 runs (12 atoms, 240 k-points, spin-polarised): 11 s (bands at 16 k-points) and 20 s (bands at 230 k-points) on 16 vCPUs (AMD EPYC).", "PBEsol+U DFPT permittivity and Born charges with their ground state (12 atoms, 240 k-points, further k-points of its own for the field's response, spin-polarised): 95 s on 16 vCPUs (AMD EPYC).", "phonopy, phonon spectrum and thermal properties from given force constants (12 atoms): 5 s on 4 vCPUs (AMD EPYC).", "phonopy, phonon density of states from given force constants (12 atoms): 3 s on 4 vCPUs (AMD EPYC).", "phonopy, phonon dispersion from given force constants (12 atoms): 2 s on 4 vCPUs (AMD EPYC).", "Together these used 42 vCPU-hours."]}}